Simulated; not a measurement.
{"formula": "C14H14N4O3S", "space_group": "P2_1", "property": "spin–orbit splittings at the band edges", "method": {"name": "r²SCAN with spin–orbit coupling", "program": "dft", "known_error": "In our tests on 11 semiconductors with no atom heavier than tellurium, r²SCAN's split-off energies were typically 5% under the measured ones (in Carrier and Wei, arXiv:cond-mat/0403409), while its gaps are usually too narrow, and its spin splittings have had only one test against measurement (Sakano et al., arXiv:1205.3005)."}, "notes": ["The bands, and so the gap, were made self-consistent with spin–orbit coupling, with no atom moved.", "The remaining notes are on the crystal's structure and ground state.", "In a crystal of molecules, the gap in r²SCAN+rVV10 was typically 35 to 45% narrower than by G₀W₀ in our tests."], "structure": {"cell": {"a": 5.404, "b": 17.906, "c": 6.987, "beta": 97.02}, "sites": [["C", "2a", 0.0328, 0, 0.0284], ["C", "2a", 0.0809, 0.2505, 0.609], ["C", "2a", 0.1082, 0.406, 0.599], ["C", "2a", 0.1051, 0.6807, 0.9316], ["C", "2a", 0.1047, 0.8694, 0.4877], ["C", "2a", 0.1181, 0.7916, 0.4788], ["C", "2a", 0.1476, 0.5534, 0.0948], ["C", "2a", 0.1465, 0.7555, 0.9594], ["C", "2a", 0.2405, 0.2419, 0.1751], ["C", "2a", 0.2656, 0.6141, 0.9769], ["C", "2a", 0.2952, 0.2873, 0.6904], ["C", "2a", 0.3073, 0.3648, 0.6893], ["C", "2a", 0.3158, 0.9089, 0.6001], ["C", "2a", 0.4696, 0.5309, 0.3674], ["H", "2a", 0.0703, 0.1901, 0.6113], ["H", "2a", 0.0875, 0.3488, 0.1006], ["H", "2a", 0.0401, 0.5812, 0.1981], ["H", "2a", 0.1212, 0.4664, 0.5932], ["H", "2a", 0.211, 0.1219, 0.189], ["H", "2a", 0.2697, 0.9984, 0.4121], ["H", "2a", 0.2854, 0.7635, 0.5423], ["H", "2a", 0.3174, 0.5891, 0.8442], ["H", "2a", 0.3076, 0.7868, 0.0183], ["H", "2a", 0.4272, 0.2551, 0.2369], ["H", "2a", 0.3621, 0.455, 0.1631], ["H", "2a", 0.4533, 0.2542, 0.7515], ["H", "2a", 0.4367, 0.6329, 0.0624], ["H", "2a", 0.4729, 0.3934, 0.7567], ["O", "2a", 0.0315, 0.9331, 0.9807], ["O", "2a", 0.1723, 0.0286, 0.1675], ["O", "2a", 0.4476, 0.8774, 0.7323], ["N", "2a", 0.0699, 0.2917, 0.1077], ["N", "2a", 0.1378, 0.1745, 0.1526], ["N", "2a", 0.3399, 0.5091, 0.2031], ["N", "2a", 0.3534, 0.9816, 0.5457], ["S", "2a", 0.4304, 0.614, 0.4715]], "relaxed_in": "r²SCAN+rVV10", "starting_structure": "a measured one from the Crystallography Open Database"}, "values": {"r²SCAN_gap_without_the_coupling_eV": 2.85, "r²SCAN_gap_with_the_coupling_eV": 2.84, "valence_top_at": "Γ", "conduction_bottom_at": "Γ", "valence_spin_splitting_meV": 0, "valence_spin_splitting_coefficient_α_eV_Å": "under 0.05", "conduction_spin_splitting_meV": 0, "conduction_spin_splitting_coefficient_α_eV_Å": "under 0.05"}, "ground_state": {"method": "r²SCAN+rVV10", "program": "dft", "energy_above_hull_meV_per_atom": 180, "magnetic_order": "none"}, "notes_on_the_results": {"notes": ["Without the coupling, neither edge is a threefold level that lies clear of the other bands, so no split-off energy is given.", "Spins at the valence edge: the band's two branches lie within 1 meV of each other. Near Γ they have no splitting that is linear in k, or one with a coefficient under 0.05 eV Å. The fit gives about 0.008, which is too small to be resolved here.", "Spins at the conduction edge: the band's two branches lie within 1 meV of each other. Near Γ they have no splitting that is linear in k, or one with a coefficient under 0.05 eV Å.", "The remaining notes are on the crystal's structure and ground state.", "Its volume ends 6% smaller than in the measured structure from which it began. The calculation leaves out thermal and zero-point expansion."]}, "run_times": {"this_property": ["r²SCAN single point, 2 runs (72 atoms): 21 s (16 k-points) and 63 s (72 k-points) on 16 vCPUs (Intel Xeon).", "r²SCAN single point with band energies, 2 runs (72 atoms, 16 k-points): 29 s (bands at 11 k-points) and 51 s (bands at 44 k-points) on 16 vCPUs (Intel Xeon).", "r²SCAN+SOC single point with band energies (72 atoms, 16 k-points, with a search for the band edges over many further k-points): 3.4 min on 16 vCPUs (Intel Xeon).", "Together these used 99 vCPU-minutes."]}}